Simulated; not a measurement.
{"property": "core-level binding energies and their shifts (XPS)", "surface": "bare C54-TiSi₂(001)", "species": "Mo(CO)6 (hexacarbonylmolybdenum), adsorbed whole. 2 of its C are each bonded to 2 Si and 1 Ti of the surface; 2 of its O are each bonded to 1 Si and 1 Ti of the surface; 1 of its O is bonded to 1 Ti of the surface; 1 of its C is bonded to 1 Ti of the surface.", "structure_from": "r²SCAN+rVV10 in our DFT code relaxed it, after a search with a learned potential. It's the lowest structure found in which the adsorbate stays whole, but the search also met a lower product of a reaction. In that functional it lies at -3.37 eV from the clean slab and the free adsorbate.", "series": ["Core levels after adsorption of the metal carbonyls on bare C54-TiSi₂(001), changing the metal", "Core levels after adsorption of compounds of Mo on bare C54-TiSi₂(001), changing the ligands", "Core levels after adsorption of Mo(CO)6 on bare silicides and aluminides, changing the compound"], "slab": "The slab was cut from the bulk crystal, with 4 atomic layers. The lowest 2 are held at the bulk's places. Here its cell has 32 Ti, 64 Si, Mo, 6 C and 6 O in all, on 1.57 nm², which makes 0.64 of the added species per nm². This four-layer slab takes a slight (2×1) distortion, which is calculated and not a measured one. The clean face is metastable, as a rearranged form of a slab of 96 atoms lies about 1.1 eV lower in r²SCAN+rVV10.", "definition": "A binding energy is the energy that takes one electron out of that atom's core shell, with the other electrons relaxed and the nuclei held, as in the main line of an X-ray photoelectron spectrum (XPS). It counts from the Fermi level. For a shift from a gas, the clean face's work function is added. A shift is this line less the other, so that a positive one is a higher binding energy. Its initial-state part is the change in the depth of the shell's Kohn–Sham level without a hole, and its final-state part is the rest, which is negative where the hole is better screened. Satellites, multiplets and vibrations are left out.", "method": "Plane-wave PAW DFT in VASP 6.6.1, in r²SCAN, RPBE and PBEsol, all on that one structure, with a cutoff of 450 eV, real-space projectors, Gaussian smearing of 0.15 eV, a Γ-centred 3×3 mesh, and the Coulomb kernel cut off across the vacuum. The PAW files are Ti_sv, Si_GW, Mo_sv, C and O. Each energy is the difference of two self-consistent total energies, with and without the hole (ΔSCF). The hole is spherical and has no spin, and the rest of the core is frozen. The runs have no spin. The electron goes to the Fermi level. Our own classical correction, for a charge and its mirror image with the calculated dipole, takes out the repulsion of the hole's periodic images. Charges are Bader's, from critic2, and count the hole's own. They're only a rough guide to a shift, since a hole makes its atom's basin swell, and the border between two atoms of one element moves easily. So a species' gain of Bader electrons overstates what the hole draws from the slab, most of all where its atom is bonded to the surface. A bond here is a distance within about 0.4 Å of the sum of two covalent radii.", "scale": "The calculation gives only differences, so each functional is made to match one measured line of each element, which no shift depends on: Mo 3d5/2 at 227.9 eV from the Fermi level in molybdenum (as given by the X-Ray Data Booklet); O 1s at 539.9 eV in H2O gas (as given by Ozaki et al., 2016); C 1s at 290.84 eV in CH4 gas (as given by Wang and Chong, 2025); Ti 2p3/2 at 453.8 eV from the Fermi level in titanium (as given by the X-Ray Data Booklet); Si 2p3/2 at 107.1 eV in SiH4 gas (our estimate from the 107.3 eV that Ozaki et al., 2016 give for Si 2p, which we take for the doublet's centre).", "known_errors": "Our lab check was on faces of metals, clean and with atoms or small molecules. r²SCAN missed 19 measured shifts of the substrate's own top atoms by 0.07 eV on average, or 20% of their mean size (RPBE by 0.06 eV and PBEsol by 0.06 eV), and by 0.1 at most, and had the right sign in 15 of the 15 of 0.2 eV or more. It missed 34 binding energies by 0.20 eV on average, or 0.05% (RPBE by 0.26 eV and PBEsol by 0.27 eV), and by 0.7 at most. In a change of those from one species or surface to another it missed by 0.29 eV, or 23% of the changes' mean size. That met our own marks. It had no case like this one, with such a species on this sort of substrate, so these values' errors may be larger. A transition metal's own line in a compound is less sure: r²SCAN missed 6 measured shifts of Ti, Cr, Fe and Co between gases by 0.45 eV on average, or 18% (HSE06 by 0.30 eV). The scale of Mo and Ti is set in a metallic crystal, and carries over to other materials less well. On such scales r²SCAN's binding energies of gases were off from measurements by -0.1 to +0.1 eV for Sn, -1.2 to -0.3 eV for Ti, -1.1 to -0.3 eV for Cr, +0.3 to +0.4 eV for Fe and +0.2 to +0.9 eV for Co (at most 0.3%), and no other element was tested. A distance between such a line and another element's has that error too, and shifts between like compounds should be surer. On the molecules by which we chose the PAW files, r²SCAN's shifts differed on average from those of all-electron PySCF, whose whole core relaxes, by 0.17 eV for Mo (3%; 4 molecules; 0.04 eV in the final-state part alone), 0.03 eV for O (2%; 8 molecules; 0.05 eV in the final-state part alone), 0.05 eV for C (1%; 10 molecules; 0.03 eV in the final-state part alone), 0.09 eV for Ti (3%; 3 molecules; 0.10 eV in the final-state part alone) and 0.18 eV for Si (7%; 6 molecules; 0.11 eV in the final-state part alone). In tests on Al, Cu or Ru, a line moved by 0.02 eV on average and 0.07 at most with the holes twice as far apart, at the same coverage (6 holes, in PBEsol); by 0.01 eV on average and 0.02 at most with a finer k-mesh (6 holes, in PBEsol); by 0.04 eV on average and 0.14 at most with a cutoff of 600 eV and exact projectors (6 holes, in r²SCAN). At the top of a tall species the holes' distance moved one by 0.11 eV. No thicker slab of a metal was tested. No shift of a surface species from a free molecule was checked against measurements, and such a one also has the error of the face's vacuum level. The lines are for this coverage, and include the field of the species in the other cells. In three PBEsol tests outside metals, a quarter of the coverage moved a line by 0.14 to 0.37 eV, or 14 to 27% of the species' change to the vacuum level. A line also depends on its structure: bonds 0.02 Å shorter moved one molecule's Hf 4f by 0.22 eV.", "not_calculated": "The lines of 1 further sort of atom in or beside the species.", "substrate": {"about": "Its own lines are of a hole in a supercell of 108 atoms of the bulk crystal, at the slab's calculated lattice. The scales' crystals have lattices of their own, so even a pure metal's line can differ a little from the one that sets its scale.", "binding_energy_eV": {"Ti 2p3/2": {"r²SCAN": 453.35, "RPBE": 453.39, "PBEsol": 453.36}, "Si 2p3/2": {"r²SCAN": 98.97, "RPBE": 99.08, "PBEsol": 99.16}}, "clean_face's_work_function_eV": {"r²SCAN": 3.76, "RPBE": 3.66, "PBEsol": 3.84}, "work_function_with_the_species_in_r²SCAN_eV": 4.48}, "lines": [{"line": "Mo 3d5/2", "atom": "Mo1", "which_is": "Mo in Mo(CO)6, bonded to 6 C", "atoms_like_it_with_itself": 1, "bond_lengths_ang": {"C": [2.0, 2.01, 2.02, 2.07, 2.24, 2.26]}, "height_over_the_clean_face's_outermost_heavy_atom_ang": 2.4, "binding_energy_eV": {"r²SCAN": 227.98, "RPBE": 227.98, "PBEsol": 227.94}, "shifts": [{"from": "free Mo(CO)6's Mo bonded to 6 C", "eV": {"r²SCAN": -3.11, "RPBE": -3.07, "PBEsol": -3.0}, "initial-state_part_in_r²SCAN_eV": -0.7, "final-state_part_in_r²SCAN_eV": -2.41}], "in_r²SCAN": {"bader_charge_without_and_with_the_hole_e": [1.39, 1.04], "species'_gain_of_bader_electrons_with_the_hole": 0.81, "correction_for_the_hole's_images_already_included_eV": -0.01}}, {"line": "O 1s", "atom": "O2", "which_is": "O in Mo(CO)6, bonded to C, and to Si and Ti of the surface", "atoms_like_it_with_itself": 2, "bond_lengths_ang": {"C": [1.48], "surface Si": [1.77], "surface Ti": [2.14]}, "height_over_the_clean_face's_outermost_heavy_atom_ang": 1.3, "binding_energy_eV": {"r²SCAN": 531.69, "RPBE": 531.64, "PBEsol": 531.83}, "shifts": [{"from": "free Mo(CO)6's O bonded to C", "eV": {"r²SCAN": -4.33, "RPBE": -4.26, "PBEsol": -4.13}, "initial-state_part_in_r²SCAN_eV": -1.58, "final-state_part_in_r²SCAN_eV": -2.75}], "in_r²SCAN": {"bader_charge_without_and_with_the_hole_e": [-1.3, -0.83], "species'_gain_of_bader_electrons_with_the_hole": 0.66, "range_of_the_like_atoms'_initial-state_shifts_from_this_one_eV": [0.0, 0.08], "correction_for_the_hole's_images_already_included_eV": 0.0}}, {"line": "C 1s", "atom": "C3", "which_is": "C in Mo(CO)6, bonded to O and Mo, and to 2 Si and Ti of the surface", "atoms_like_it_with_itself": 2, "bond_lengths_ang": {"O": [1.48], "Mo": [2.24], "surface Si": [1.9, 2.1], "surface Ti": [2.13]}, "height_over_the_clean_face's_outermost_heavy_atom_ang": 1.0, "binding_energy_eV": {"r²SCAN": 284.16, "RPBE": 284.22, "PBEsol": 284.45}, "shifts": [{"from": "free Mo(CO)6's C bonded to O and Mo", "eV": {"r²SCAN": -5.48, "RPBE": -5.18, "PBEsol": -5.11}, "initial-state_part_in_r²SCAN_eV": -2.06, "final-state_part_in_r²SCAN_eV": -3.42}], "in_r²SCAN": {"bader_charge_without_and_with_the_hole_e": [-1.06, -1.25], "species'_gain_of_bader_electrons_with_the_hole": 0.85, "correction_for_the_hole's_images_already_included_eV": 0.0}}, {"line": "O 1s", "atom": "O4", "which_is": "O in Mo(CO)6, bonded to C, and to Ti of the surface", "atoms_like_it_with_itself": 1, "bond_lengths_ang": {"C": [1.2], "surface Ti": [2.18]}, "height_over_the_clean_face's_outermost_heavy_atom_ang": 2.2, "binding_energy_eV": {"r²SCAN": 532.38, "RPBE": 532.29, "PBEsol": 532.43}, "shifts": [{"from": "free Mo(CO)6's O bonded to C", "eV": {"r²SCAN": -3.65, "RPBE": -3.62, "PBEsol": -3.53}, "initial-state_part_in_r²SCAN_eV": -1.06, "final-state_part_in_r²SCAN_eV": -2.59}], "in_r²SCAN": {"bader_charge_without_and_with_the_hole_e": [-1.24, -0.79], "species'_gain_of_bader_electrons_with_the_hole": 0.76, "correction_for_the_hole's_images_already_included_eV": -0.01}}, {"line": "C 1s", "atom": "C5", "which_is": "C in Mo(CO)6, bonded to O and Mo, and to Ti of the surface", "atoms_like_it_with_itself": 1, "bond_lengths_ang": {"O": [1.2], "Mo": [2.0], "surface Ti": [2.38]}, "height_over_the_clean_face's_outermost_heavy_atom_ang": 2.1, "binding_energy_eV": {"r²SCAN": 285.56, "RPBE": 285.45, "PBEsol": 285.67}, "shifts": [{"from": "free Mo(CO)6's C bonded to O and Mo", "eV": {"r²SCAN": -4.08, "RPBE": -3.95, "PBEsol": -3.88}, "initial-state_part_in_r²SCAN_eV": -0.89, "final-state_part_in_r²SCAN_eV": -3.19}], "in_r²SCAN": {"bader_charge_without_and_with_the_hole_e": [0.51, -0.14], "species'_gain_of_bader_electrons_with_the_hole": 0.93, "correction_for_the_hole's_images_already_included_eV": 0.0}}, {"line": "O 1s", "atom": "O6", "which_is": "O in Mo(CO)6, bonded to C", "atoms_like_it_with_itself": 2, "bond_lengths_ang": {"C": [1.15]}, "height_over_the_clean_face's_outermost_heavy_atom_ang": 4.3, "doubt": "The hole draws much of an electron from the slab, although it lies over 4 Å above the surface. That state may be weak in a spectrum, whose main line would then lie higher.", "binding_energy_eV": {"r²SCAN": 532.72, "RPBE": 532.65, "PBEsol": 532.74}, "shifts": [{"from": "free Mo(CO)6's O bonded to C", "eV": {"r²SCAN": -3.31, "RPBE": -3.26, "PBEsol": -3.21}, "initial-state_part_in_r²SCAN_eV": -1.19, "final-state_part_in_r²SCAN_eV": -2.12}], "in_r²SCAN": {"bader_charge_without_and_with_the_hole_e": [-1.15, -0.73], "species'_gain_of_bader_electrons_with_the_hole": 0.76, "correction_for_the_hole's_images_already_included_eV": -0.03}}, {"line": "O 1s", "atom": "O7", "which_is": "O in Mo(CO)6, bonded to C", "atoms_like_it_with_itself": 1, "bond_lengths_ang": {"C": [1.14]}, "height_over_the_clean_face's_outermost_heavy_atom_ang": 4.0, "binding_energy_eV": {"r²SCAN": 532.89, "RPBE": 532.81, "PBEsol": 532.9}, "shifts": [{"from": "free Mo(CO)6's O bonded to C", "eV": {"r²SCAN": -3.14, "RPBE": -3.1, "PBEsol": -3.05}, "initial-state_part_in_r²SCAN_eV": -0.72, "final-state_part_in_r²SCAN_eV": -2.42}], "in_r²SCAN": {"bader_charge_without_and_with_the_hole_e": [-1.14, -0.74], "species'_gain_of_bader_electrons_with_the_hole": 0.85, "correction_for_the_hole's_images_already_included_eV": -0.01}}, {"line": "C 1s", "atom": "C8", "which_is": "C in Mo(CO)6, bonded to O and Mo", "atoms_like_it_with_itself": 3, "bond_lengths_ang": {"O": [1.15], "Mo": [2.02]}, "height_over_the_clean_face's_outermost_heavy_atom_ang": 3.7, "binding_energy_eV": {"r²SCAN": 286.08, "RPBE": 285.9, "PBEsol": 286.12}, "shifts": [{"from": "free Mo(CO)6's C bonded to O and Mo", "eV": {"r²SCAN": -3.55, "RPBE": -3.5, "PBEsol": -3.43}, "initial-state_part_in_r²SCAN_eV": -1.04, "final-state_part_in_r²SCAN_eV": -2.51}], "in_r²SCAN": {"bader_charge_without_and_with_the_hole_e": [0.89, 0.26], "species'_gain_of_bader_electrons_with_the_hole": 0.86, "range_of_the_like_atoms'_initial-state_shifts_from_this_one_eV": [-0.03, 0.31], "correction_for_the_hole's_images_already_included_eV": -0.01}}, {"line": "Ti 2p3/2", "atom": "Ti9", "which_is": "surface Ti bonded to 5 Si, and to 2 C of the species", "atoms_like_it_with_itself": 1, "bond_lengths_ang": {"Si": [2.59, 2.61, 2.69, 2.73, 3.09], "species C": [2.13, 2.13]}, "height_over_the_clean_face's_outermost_heavy_atom_ang": 0.0, "binding_energy_eV": {"r²SCAN": 454.06, "RPBE": 454.05, "PBEsol": 454.01}, "shifts": [{"from": "the substrate's own line", "eV": {"r²SCAN": 0.71, "RPBE": 0.66, "PBEsol": 0.65}, "initial-state_part_in_r²SCAN_eV": 0.86, "final-state_part_in_r²SCAN_eV": -0.15}], "in_r²SCAN": {"bader_charge_without_and_with_the_hole_e": [1.4, 1.0], "correction_for_the_hole's_images_already_included_eV": 0.0}}, {"line": "Si 2p3/2", "atom": "Si10", "which_is": "surface Si bonded to 2 Si and 3 Ti, and to O and C of the species", "atoms_like_it_with_itself": 2, "bond_lengths_ang": {"Si": [2.46, 2.55], "Ti": [2.61, 2.64, 2.69], "species O": [1.77], "species C": [2.07]}, "height_over_the_clean_face's_outermost_heavy_atom_ang": 0.0, "binding_energy_eV": {"r²SCAN": 100.2, "RPBE": 100.22, "PBEsol": 100.29}, "shifts": [{"from": "the substrate's own line", "eV": {"r²SCAN": 1.23, "RPBE": 1.14, "PBEsol": 1.13}, "initial-state_part_in_r²SCAN_eV": 1.06, "final-state_part_in_r²SCAN_eV": 0.17}], "in_r²SCAN": {"bader_charge_without_and_with_the_hole_e": [0.47, -0.11], "range_of_the_like_atoms'_initial-state_shifts_from_this_one_eV": [0.0, 0.08], "correction_for_the_hole's_images_already_included_eV": 0.0}}, {"line": "Ti 2p3/2", "atom": "Ti11", "which_is": "surface Ti bonded to 8 Si, and to O and C of the species", "atoms_like_it_with_itself": 1, "bond_lengths_ang": {"Si": "2.61 to 2.92", "species O": [2.18], "species C": [2.38]}, "height_over_the_clean_face's_outermost_heavy_atom_ang": 0.0, "binding_energy_eV": {"r²SCAN": 453.92, "RPBE": 453.91, "PBEsol": 453.88}, "shifts": [{"from": "the substrate's own line", "eV": {"r²SCAN": 0.56, "RPBE": 0.51, "PBEsol": 0.52}, "initial-state_part_in_r²SCAN_eV": 0.88, "final-state_part_in_r²SCAN_eV": -0.32}], "in_r²SCAN": {"bader_charge_without_and_with_the_hole_e": [1.31, 0.91], "correction_for_the_hole's_images_already_included_eV": 0.0}}, {"line": "Ti 2p3/2", "atom": "Ti12", "which_is": "surface Ti bonded to 7 Si, and to O of the species", "atoms_like_it_with_itself": 2, "bond_lengths_ang": {"Si": "2.54 to 2.89", "species O": [2.14]}, "height_over_the_clean_face's_outermost_heavy_atom_ang": 0.0, "binding_energy_eV": {"r²SCAN": 454.02, "RPBE": 454.01, "PBEsol": 453.98}, "shifts": [{"from": "the substrate's own line", "eV": {"r²SCAN": 0.67, "RPBE": 0.62, "PBEsol": 0.62}, "initial-state_part_in_r²SCAN_eV": 1.02, "final-state_part_in_r²SCAN_eV": -0.35}], "in_r²SCAN": {"bader_charge_without_and_with_the_hole_e": [1.33, 0.93], "range_of_the_like_atoms'_initial-state_shifts_from_this_one_eV": [0.0, 0.08], "correction_for_the_hole's_images_already_included_eV": 0.0}}], "agreement_of_the_functionals": {"shifts_whose_sign_they_agree_on": 12, "shifts_whose_sign_they_disagree_on": 0, "their_mean_span": "0.13 eV, or 5% of the shifts' mean size"}, "clean_face's_top_atoms'_binding_energies_in_r²SCAN_eV": ["Si bonded to 2 Si and 4 Ti, 0.1 Å deep: 99.04", "Ti bonded to 8 Si, 0.1 Å deep: 453.74", "Ti bonded to 10 Si, 2.2 Å deep: 453.35", "Ti bonded to 10 Si, 2.1 Å deep: 453.68", "Si bonded to 2 Si and 5 Ti, 2.2 Å deep: 99.11"], "structure": {"about": "In Å, with z along the outward normal. The atoms with lines are numbered, and the rest of the species and the slab's nearest atoms follow.", "cell_ang": [[12.547, 0.0, 0.0], [-1.763, 12.492, 0.0], [0.0, 0.0, 21.0]], "atoms": ["Mo1 0.00 0.00 0.00", "O2 0.08 -3.19 -1.19", "C3 -1.13 1.30 -1.43", "O4 3.04 0.92 -0.25", "C5 1.89 0.57 -0.31", "O6 -0.15 2.58 1.81", "O7 -2.71 -0.82 1.51", "C8 0.84 -1.37 1.22", "Ti9 -1.50 -0.52 -2.46", "Si10 -1.17 -3.19 -2.44", "Ti11 2.92 0.98 -2.42", "Ti12 1.72 -3.72 -2.46", "C -0.08 1.62 1.19", "C -1.78 -0.55 0.91", "O 1.32 -2.19 1.86", "O -1.87 2.55 -1.20", "C -0.07 -1.74 -1.45", "Si -2.87 1.85 -2.47", "Si 1.29 -1.07 -2.59", "Si 0.34 1.58 -2.61", "Ti -0.91 3.99 -2.49", "Si -3.61 -2.89 -2.46", "Si 1.37 -2.43 -4.63", "Si -1.22 -1.91 -4.65", "Si -2.18 0.68 -4.65", "Si 2.31 -5.01 -4.64", "Ti -0.42 -4.51 -4.56", "Si 3.30 -0.41 -4.60", "Si 2.33 2.27 -4.63", "Si 2.59 -6.20 -2.52", "Ti -2.68 -5.35 -2.54", "Si 1.96 3.49 -2.50", "Si 5.50 0.18 -2.57", "Si 3.71 -1.83 -2.39", "Si 4.49 -4.19 -2.46", "Si 4.50 3.32 -2.55", "Si 0.02 -6.05 -2.54", "Si -3.12 -3.99 -4.64", "Ti 0.56 0.17 -4.64", "Si -4.55 -0.03 -2.47", "Ti 5.02 1.74 -4.57"]}, "run_times": ["the ground state of a slab in VASP, in PBEsol and then RPBE and then r²SCAN (109 atoms): 4,705 s on 16 vCPUs (AMD EPYC).", "a core hole of a slab in VASP, in PBEsol and then RPBE and then r²SCAN, 12 runs (109 atoms): 2,426 to 5,555 s each on 16 vCPUs (AMD EPYC, Intel Xeon)."]}